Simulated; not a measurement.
{"formula": "BaSrMg10", "space_group": "Pmmm", "property": "Bader charges", "method": {"name": "r²SCAN, with Bader's analysis of the density", "program": "our DFT code", "known_error": "In our tests on over 100 crystals, our DFT code's and VASP's mean charges of an element differed by 0.01 e in the median, and by about 0.3 e at most, in perchlorates, where our DFT code's match a calculation with all the electrons."}, "notes": ["Sites are numbered by element in the order of the structure's list, and are given only where an element's atoms differ by 0.05 e or more.", "A Bader charge is not an oxidation state: in a salt it's usually smaller, and in an alloy it also counts how the atoms share the space.", "Our own script averages the atoms' charges, and gives any maximum of the density on a bond between two like atoms of a non-metal or metalloid to those atoms.", "Electrons between the atoms, as in an electride, count as an atom's unless the density has a maximum there."], "structure": {"cell": {"a": 5.029, "b": 6.264, "c": 10.884}, "sites": [["Ba", "1a", 0, 0, 0], ["Sr", "1g", 0, 0.5, 0.5], ["Mg", "1d", 0.5, 0, 0.5], ["Mg", "1f", 0.5, 0.5, 0], ["Mg", "2q", 0, 0, 0.3378], ["Mg", "2r", 0, 0.5, 0.1713], ["Mg", "4v", 0.5, 0.2512, 0.2529]], "relaxed_in": "r²SCAN", "starting_structure": "a calculated one from the Alexandria database"}, "values": {"mean_charges_e": {"Ba": 1.05, "Sr": 1.28, "Mg": -0.23}, "charges_of_unlike_sites_e": {"Mg1": 0.07, "Mg2": 0.29, "Mg3": -0.89, "Mg4": -0.9, "Mg5": 0.22}, "mean_basin_volumes_Å3": {"Ba": 32.9, "Sr": 24.5, "Mg": 28.5}}, "ground_state": {"method": "r²SCAN", "program": "our DFT code", "energy_above_hull_meV_per_atom": 19, "magnetic_order": "none"}, "run_times": {"this_property": ["Our DFT code, r²SCAN single point with Bader charges (12 atoms, 252 k-points): 14 s on 16 vCPUs (AMD EPYC)."]}}